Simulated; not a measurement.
{"formula": "VCrB4", "space_group": "Immm", "property": "magnetic ground state among collinear orders", "method": {"name": "r²SCAN", "program": "dft", "known_error": "On metals of V to Ni other than oxides and halides in our tests, it told rightly whether a magnet has a net moment or is an antiferromagnet in 82 of 96, made strong magnets' net moments 14% too large on average, and gave moments to 13 of 22 that have no magnetic order. Its competing phases and elements may have used any of our builds. Put on one zero, their energies agreed within 0.13 meV per atom in nine of ten, but about one magnetic run in fifty ended in another state."}, "notes": ["The moments are spins alone, and a site's is that within a sphere whose radius is about 0.4 of its atom's shortest bond.", "r²SCAN puts the magnetic metals Cr, Fe and Co too low in energy beside many of their compounds, so one that has been made can seem unstable, most of all where that element is among its competing phases.", "Plain r²SCAN's moments in the antiferromagnetic metals that we tested were about right where the measured ones are large, but 1 to 2 μB too high where those are about 2 μB or less. Plain r²SCAN also gives moments, small or large, to many metals that have no magnetic order."], "caution": "Some of these results are doubtful; see the notes after them.", "values": {"magnetic_order": "antiferromagnetic", "kind_of_order_is_decided_in_this_method": false, "net_moment_μB_per_formula_unit": 0.0, "site_moments_μB": {"V": [0.65, -0.65], "Cr": [1.98, -1.98]}, "list_of_orders": [{"order": "parallel spins on Cr with V opposed", "energy_meV_per_magnetic_atom": 0}, {"order": "spins opposed in none of the Cr–Cr pairs at 2.99 Å, half at 4.26 Å and none at 5.13 Å", "energy_meV_per_magnetic_atom": 6.5}, {"order": "the ground state's order (spins opposed in none of the Cr–Cr pairs at 2.99 Å, all at 4.26 Å and none at 5.13 Å)", "energy_meV_per_magnetic_atom": 6.8}, {"order": "spins opposed in none of the Cr–Cr pairs at 2.99 Å, 1/4 at 4.26 Å and half at 5.13 Å", "energy_meV_per_magnetic_atom": 8.6}, {"order": "spins opposed in all of the Cr–Cr pairs at 2.99 Å, half at 4.26 Å and all at 5.13 Å", "energy_meV_per_magnetic_atom": 30}]}, "structure": {"cell": {"a": 2.969, "b": 5.124, "c": 6.21}, "sites": [["V", "2a", 0, 0, 0], ["Cr", "2c", 0.5, 0.5, 0], ["B", "8l", 0, 0.3334, 0.2496]], "relaxed_in": "r²SCAN", "starting_structure": "a calculated one from the Open Quantum Materials Database"}, "ground_state": {"method": "r²SCAN", "program": "dft", "energy_above_hull_meV_per_atom": 18}, "notes_on_the_results": {"notes": ["By their coarse meshes of k-points, the list's energies can be several meV off.", "Another structure of this formula, one from the Materials Project in space group P6/mmm, lies 18 meV per atom below the crystal.", "The magnetic order is undecided, since the lowest states are too close to rank with confidence. One of them has a net moment of 1.3 μB per formula unit, and the values are for another. Spins are opposed in all of the Cr–V pairs at 2.96 Å and in none of the Cr–Cr pairs at 2.97 Å. The spins form alternating (010) layers, 2.6 Å apart.", "This is the lowest state found from 15 collinear starts. The list's distances and energies, per V or Cr atom, are from rougher runs with fewer k-points, on the structure relaxed from parallel spins. With the two compared states relaxed and with the full k-points, this state lies 0.3 meV per V or Cr atom below the state whose large Cr spins are parallel. The list leaves out further states, from +11.0 up."]}}